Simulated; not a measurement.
{"formula": "WMoB2", "space_group": "Amm2", "property": "orbital make-up of the electronic states", "method": {"name": "r²SCAN, with Löwdin's projections of the states", "program": "our DFT code", "known_error": "In our tests on 61 crystals, our DFT code and VASP agreed within 0.05 eV on a centre and 1 point on a share nine times in ten, but another choice of orbitals often changes a share by 10 to 60% of itself, and typically moves a centre by 0.1 eV, or by 0.3 for an early metal's d and 0.7 for a metal's p."}, "notes": ["Our DFT code projects the states on free atoms' orbitals, made orthogonal by Löwdin's method, and our own script averages over energy, so counts and shares are approximate.", "A shell's centre is the mean energy of the middle 80% of its filled states, over all its element's atoms, and its marks are the means around their 10% and 90% points. Its count includes its share of the bonds, so a formally empty shell has one too.", "Energies are from the Fermi level, and states are counted down to −17 eV. A shell may have gaps between its marks, so its centre is a mean and needn't be a level. Weight in a distant band can pull a mark far out, and the centre too.", "Densities of states are of both spins, and are converged to about 5%, except beside narrow peaks and in dips. Those at the Fermi level are averaged over about 0.1 eV, so beside a steep edge they take in its tail.", "The rest of the states lies in shells that aren't named, such as most elements' outer s, or in no orbital, as between the atoms. Most metals' empty p shells aren't projected on, so their neighbours' counts and shares take in part of that weight.", "These states are calculated without spin–orbit coupling, which would split W 5d."], "values": {"filled_shells": {"W 5d": {"electrons_per_atom": 4.9, "centre_eV": -4.17, "lower_mark_eV": -8.3, "upper_mark_eV": -0.9}, "Mo 4d": {"electrons_per_atom": 5.2, "centre_eV": -3.97, "lower_mark_eV": -8.0, "upper_mark_eV": -0.8}, "B 2p": {"electrons_per_atom": 2.5, "centre_eV": -5.84, "lower_mark_eV": -10.1, "upper_mark_eV": -3.0}}, "states_at_the_fermi_level_per_eV_per_atom": 0.4, "mean_states_per_eV_per_atom_in_ranges_from_the_fermi_level": {"−1.5 to 0 eV": 0.33, "−0.3 to 0 eV": 0.39, "0 to 0.3 eV": 0.4, "0 to 1.5 eV": 0.46}, "shares_at_the_fermi_level_percent": {"Mo 4d": 46, "W 5d": 40, "B 2p": 11, "the rest": 3}, "states_at_the_fermi_level_per_eV_per_atom_of_its_element": {"W 5d": 0.64, "Mo 4d": 0.74, "B 2p": 0.092}}, "structure": {"cell": {"a": 3.087, "b": 3.155, "c": 8.478}, "sites": [["W", "2a", 0, 0, 0], ["Mo", "2b", 0.5, 0, 0.2891], ["B", "2a", 0, 0, 0.7043], ["B", "2b", 0.5, 0, 0.5831]], "relaxed_in": "r²SCAN", "starting_structure": "a calculated one, made by putting other elements into a structure from the Materials Project or the Crystallography Open Database and relaxing it with the learned potential PET-OMat"}, "ground_state": {"method": "r²SCAN", "program": "our DFT code", "energy_above_hull_meV_per_atom": 13, "magnetic_order": "none"}, "notes_on_the_results": {"notes": ["Within 1.5 eV of the Fermi level the density of states, per eV and atom and averaged over about 0.1 eV, is highest (0.67) at the upper end of that range. Within 1.5 eV of the Fermi level it is lowest (0.24) at the lower end of that range.", "The remaining notes are on the crystal's structure and ground state.", "The crystal lies 13 meV per atom above another structure of this formula, one from OQMD in space group I4_1md."]}, "run_times": {"this_property": ["Our DFT code, r²SCAN single point with density of states (4 atoms, 12×12×12 k-mesh, 10,164-point k-mesh for the density of states): 35 s on 16 vCPUs (Intel Xeon)."]}}